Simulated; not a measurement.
{"formula": "SrAu4Cd2", "space_group": "I4/mmm", "property": "Mössbauer parameters", "of": {"nucleus": "197Au"}, "method": {"name": "r²SCAN", "program": "dft", "known_error": "Those of linear gold(I) were 11 to 38% too small, and those of square-planar gold(III) up to 1.9 mm/s off, most of all where the measured one is near zero."}, "notes": ["Spin–orbit coupling is left out, which can move the gradients at and beside Au. In our tests it moved some heavy elements' by next to nothing, and Bi's in Bi₂Se₃ by over half.", "Where the asymmetry is near 1, the signs and Vzz's axis say little.", "The line was fitted to shifts from −1.47 to +2.45 mm/s, so one outside that range may be further off."], "values": {"sites": {"Au": {"isomer_shift_mm_per_s": null, "quadrupole_splitting_mm_per_s": 1.32, "Vzz_1e21_V_per_m2": 11.1, "asymmetry": 0.88, "Vzz_axis": "at right angles to c (towards a neighbouring Sr)"}}}, "structure": {"cell": {"a": 7.252, "c": 5.608}, "sites": [["Sr", "2a", 0, 0, 0], ["Au", "8h", 0.3058, 0.3058, 0], ["Cd", "4d", 0, 0.5, 0.25]], "relaxed_in": "r²SCAN", "starting_structure": "a calculated one from the Materials Cloud three-dimensional crystals database, as copied in the data set Massive Atomic Diversity"}, "ground_state": {"method": "r²SCAN", "program": "dft", "energy_above_hull_meV_per_atom": 0, "magnetic_order": "none"}, "notes_on_the_results": {"notes": ["The parameters are for atoms at rest. Velocities are for the γ ray of 77.3 keV. The splitting has the sign of eQVzz, for the ground level's tabulated quadrupole moment Q of +547 mb (Stone, IAEA, INDC(NDS)-0833, 2021).", "At Au the isomer shift comes out as +3.19 mm/s.", "By Löwdin's projections in the DFT code, Au's d orbitals hold 9.78 electrons, and dxy + dx²−y² − (dxz + dyz)/2 − dz² is +0.01, with z along the axis of Vzz. These counts move charge from anions to cations, so they compare only between sites with like neighbours, and to about 0.03 electron. A positive imbalance makes Vzz more positive, but uneven p orbitals, which aren't counted, often outweigh it.", "The isomer shift is against a source in Pt, from the density at the nucleus by a straight line that is fitted to the measured shifts of 12 sites. It misses those by nearly a fifth of their range, so the shift isn't given as a value."]}, "run_times": {"this_property": ["r²SCAN single point with electric field gradients (7 atoms, 2,560 k-points): 67 s on 4 vCPUs (Intel Xeon).", "r²SCAN single point with electric field gradients on a coarser k-mesh as a check (7 atoms, 1,215 k-points): 50 s on 4 vCPUs (Intel Xeon).", "r²SCAN single point (7 atoms, 9×9×9 k-mesh): 24 s on 4 vCPUs (AMD EPYC).", "Together these used 9.4 vCPU-minutes."]}}